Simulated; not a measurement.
{"formula": "BaAu6Si", "space_group": "R-3m", "property": "orbital make-up of the electronic states", "method": {"name": "r²SCAN, with Löwdin's projections of the states", "program": "our DFT code", "known_error": "In our tests on 61 crystals, our DFT code and VASP agreed within 0.05 eV on a centre and 1 point on a share nine times in ten, but another choice of orbitals often changes a share by 10 to 60% of itself, and typically moves a centre by 0.1 eV, or by 0.3 for an early metal's d and 0.7 for a metal's p."}, "notes": ["Our DFT code projects the states on free atoms' orbitals, made orthogonal by Löwdin's method, and our own script averages over energy, so counts and shares are approximate.", "A shell's centre is the mean energy of the middle 80% of its filled states, over all its element's atoms, and its marks are the means around their 10% and 90% points. Its count includes its share of the bonds, so a formally empty shell has one too.", "Energies are from the Fermi level, and states are counted down to −12 eV, or −17 for Ba 5p and Si 3p. A shell may have gaps between its marks, so its centre is a mean and needn't be a level. Weight in a distant band can pull a mark far out, and the centre too.", "Densities of states are of both spins, and are converged to about 5%, except beside narrow peaks and in dips. Those at the Fermi level are averaged over about 0.1 eV, so beside a steep edge they take in its tail.", "The empty d shell of Ba is projected on for the shares, and not for the counts.", "The d shell of Ba is wide enough to take in part of the neighbours' states, so its weight at the Fermi level can be too high.", "These states are calculated without spin–orbit coupling, which would split Au 5d and Ba 5p."], "caution": "Some of these results are doubtful; see the notes after them.", "structure": {"cell": {"a": 6.695, "c": 13.725}, "sites": [["Ba", "3a", 0, 0, 0], ["Au", "18h", 0.137, 0.863, 0.234], ["Si", "3b", 0, 0, 0.5]], "relaxed_in": "r²SCAN", "starting_structure": "a calculated one from the Alexandria database"}, "values": {"filled_shells": {"Ba 5p": {"electrons_per_atom": 6.0, "centre_eV": -13.61, "lower_mark_eV": -13.7, "upper_mark_eV": -13.5}, "Au 5d": {"electrons_per_atom": 9.7, "centre_eV": -4.38, "lower_mark_eV": -5.9, "upper_mark_eV": -2.7}, "Si 3p": {"electrons_per_atom": 3.1, "centre_eV": -4.24, "lower_mark_eV": -7.2, "upper_mark_eV": -0.5}}, "states_at_the_fermi_level_per_eV_per_atom": 0.35, "mean_states_per_eV_per_atom_in_ranges_from_the_fermi_level": {"−1.5 to 0 eV": 0.31, "−0.3 to 0 eV": 0.39, "0 to 0.3 eV": 0.29, "0 to 1.5 eV": 0.31}, "shares_at_the_fermi_level_percent": {"Si 3p": 22, "Au 5d": 18, "Ba 5d": 11, "the rest": 49}, "states_at_the_fermi_level_per_eV_per_atom_of_its_element": {"Ba 5d": 0.3, "Au 5d": 0.084, "Si 3p": 0.62}}, "ground_state": {"method": "r²SCAN", "program": "our DFT code", "energy_above_hull_meV_per_atom": 40, "magnetic_order": "none"}, "notes_on_the_results": {"notes": ["Within 1.5 eV of the Fermi level the density of states, per eV and atom and averaged over about 0.1 eV, is highest (0.46) at +1.25 eV. Within 1.5 eV of the Fermi level it is lowest (0.15) at +0.45 eV.", "The rest of the states lies in shells that aren't named, such as most elements' outer s, or in no orbital, as between the atoms. At the Fermi level it is so large that the named shells are a poor description. Most metals' empty p shells aren't projected on, so their neighbours' counts and shares take in part of that weight."]}, "run_times": {"this_property": ["Our DFT code, r²SCAN single point with density of states, 2 runs (8 atoms, 7×7×7 k-mesh, 12×12×12 k-mesh for the density of states): 13 to 16 s each on 16 vCPUs (AMD EPYC).", "Of these, the runs added for the analysis of the shells (methods run: r²SCAN) used 4.3 vCPU-minutes.", "Of these, the runs added for the analysis of the Fermi level (methods run: r²SCAN) used 3.5 vCPU-minutes.", "A calculation may also rest on runs that weren't added for it."]}}